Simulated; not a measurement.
{"formula": "YMg2Zn10", "space_group": "Fmmm", "property": "relaxed structure and formation energy", "method": {"name": "r²SCAN", "program": "dft", "known_error": "On alloys and other crystals with few anions or none in our tests, it missed measured formation enthalpies by 0.05 eV per atom and volumes by 1.5% on average. Its competing phases and elements may have used any of our builds. Put on one zero, their energies agreed within 0.13 meV per atom in nine of ten, but about one magnetic run in fifty ended in another state."}, "notes": ["A learned potential took the relaxation's first steps, and DFT finished it. No distortion of lower symmetry was looked for, except any that an order of spins or orbitals brings, so the crystal may be unstable against one.", "The hull is built from a list of measured and predicted phases of these elements, in the same method. Most of those were relaxed by a learned potential and then loosely by DFT, which in a few left the potential's cell as it was.", "In our tests the cohesive energies of 22 transition metals missed by 0.4 eV per atom on average, and a compound carries its elements' errors in proportion.", "The states at the Fermi level are averaged over about 0.1 eV.", "A label such as Zn1 counts that element's sites, in the structure's order.", "The formation energy is relative to hcp Y (ferromagnetic in r²SCAN, unlike the real metal; the moments lower that metal by about 40 meV per Y atom), hcp Mg and hcp Zn.", "Our list of phases has no other structure of this formula, so none was compared."], "values": {"formation_energy_eV_per_atom": -0.154, "energy_above_hull_meV_per_atom": 95, "cohesive_energy_eV_per_atom": 1.87, "band_gap_eV": 0.0, "states_at_fermi_level_per_eV_per_atom": 0.22, "unenhanced_sommerfeld_coefficient_mJ_per_K2_per_mol_of_atoms": 0.52, "density_g_per_cm3": 6.2, "volume_Å3_per_atom": 16.3, "magnetic_order": "none", "dimensions_of_bonding": 3, "is_polar": false, "nearest_neighbours_Å": {"Zn–Zn": 2.56, "Mg–Zn": 2.67, "Y–Zn": 3.14}, "neighbours": {"Y": "16 Zn (4 at 3.14, 8 at 3.31 and 4 at 3.35 Å) and 4 Mg at 3.46 Å", "Mg": "8 Zn (4 at 2.67 and 4 at 2.81 Å), 2 Mg at 2.72 Å and 2 Y at 3.46 Å [icosahedron]", "Zn1": "10 Zn (4 at 2.56, 4 at 2.70 and 2 at 2.72 Å) and 2 Y at 3.35 Å [icosahedron]", "Zn2": "8 Zn at 2.56 to 2.99 Å, 2 Mg at 2.67 Å and 2 Y at 3.31 Å", "Zn3": "9 Zn at 2.57 to 3.17 Å, 2 Mg at 2.81 Å and 1 Y at 3.14 Å"}, "lowest_mixture_of_other_formulas": [{"formula": "Y2Zn17", "space_group": "R-3m", "share_of_atoms": 0.399, "formation_energy_eV_per_atom": -0.283, "structure_is_from": "the Materials Project"}, {"formula": "MgZn2", "space_group": "P6_3/mmc", "share_of_atoms": 0.357, "formation_energy_eV_per_atom": -0.165, "structure_is_from": "the Materials Project"}, {"formula": "YMgZn5", "space_group": "Pnma", "share_of_atoms": 0.245, "formation_energy_eV_per_atom": -0.318, "structure_is_by_analogy": true}], "energy_above_that_mixture_meV_per_atom": 95}, "structure": {"cell": {"a": 5.438, "b": 12.244, "c": 12.732}, "sites": [["Y", "4a", 0, 0, 0], ["Mg", "8d", 0.25, 0, 0.25], ["Zn", "8e", 0.25, 0.25, 0], ["Zn", "16m", 0, 0.1096, 0.3963], ["Zn", "16m", 0, 0.1833, 0.1721]], "relaxed_in": "r²SCAN", "before_relaxation": {"source": "a calculated one from the Alexandria database", "space_group": "Fmmm", "cell": {"a": 5.529, "b": 12.482, "c": 12.779}, "sites": [["Y", "4a", 0, 0, 0], ["Mg", "8d", 0.25, 0, 0.25], ["Zn", "8e", 0.25, 0.25, 0], ["Zn", "16m", 0, 0.1099, 0.3956], ["Zn", "16m", 0, 0.181, 0.1733]]}}, "notes_on_the_results": {"notes": ["No lower state came from starting with parallel spins."]}, "run_times": {"relaxation_and_ground_state": ["The learned potential PET-MAD, first guess at the structure, which DFT may not use (13 atoms): 10 s on 4 vCPUs (AMD EPYC).", "r²SCAN single point, 5 runs (13 atoms): from 8 s (160 k-points, light settings) to 17 s (384 k-points) on 4 vCPUs (AMD EPYC), summing to 63 s.", "r²SCAN relaxation, 2 runs (13 atoms): 11 s (180 k-points, 5 steps) and 20 s (384 k-points, 6 steps) on 16 vCPUs (AMD EPYC).", "r²SCAN single point with band energies (13 atoms, 256 k-points, bands at 223 k-points): 18 s on 16 vCPUs (AMD EPYC).", "Together these used 18 vCPU-minutes."]}}